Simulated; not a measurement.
{"formula": "Ni2MnIn", "space_group": "Fm-3m", "property": "the formation energy and the cohesive energy", "method": {"name": "the RPA on formation and cohesion, starting from the crystal as relaxed in r²SCAN", "program": "VASP 6.6.1", "as_run": ["VASP calculated the energy by the RPA, with exact exchange, on r²SCAN's orbitals, for the structure that r²SCAN relaxed, and moved no atom."], "by_quantity": ["formation energy: RPA; from α-Mn and fcc In", "cohesive energy: RPA"], "in_general": "Exact exchange plus correlation in the random-phase approximation (RPA), on r²SCAN's orbitals, for the relaxed crystal, its elements and most free atoms, without vibrations. It takes metals and magnets. In our tests it missed 41 measured formation enthalpies by 0.05 eV per atom on average, and r²SCAN by 0.07. Twelve light insulators' cohesive energies were 0.1 to 0.4 eV per atom below the measurements in Goldzak et al. (2022). VASP gives the exchange and correlation energies. In a second check, our DFT code repeats them for the crystal and most elements, but no free atom. Our own scripts combine and extrapolate runs with several cutoffs, k-meshes, boxes and frozen cores.", "caveats": ["In our two tests on magnetic alloys the RPA was no surer than r²SCAN: both came within 0.02 eV per atom of CoPt's measured formation enthalpy, and bound FePt about 0.1 too strongly.", "The error is judged from the changes with the k-mesh and from tests against a second program. The cohesive energy's error also has an allowance for the free atoms, which is largest, and partly a guess, for an open d shell. Both errors leave out the RPA's own error.", "The RPA's orbitals, r²SCAN's and not PBEsol's, were chosen here partly because they matched measured energies and volumes slightly better, in tests that may have included this crystal."]}, "notes": ["VASP calculated the energy by the RPA, with exact exchange, on r²SCAN's orbitals, for the structure that r²SCAN relaxed, and moved no atom.", "In our two tests on magnetic alloys the RPA was no surer than r²SCAN: both came within 0.02 eV per atom of CoPt's measured formation enthalpy, and bound FePt about 0.1 too strongly.", "Each code has its own such shift, which cancels in a formation energy as far as the atoms keep their elements' moments.", "The error is judged from the changes with the k-mesh and from tests against a second program. The cohesive energy's error also has an allowance for the free atoms, which is largest, and partly a guess, for an open d shell. Both errors leave out the RPA's own error. The calculations went as far as 125 k-points for Ni₂MnIn."], "structure": {"cell": {"a": 6.027}, "sites": [["Ni", "8c", 0.25, 0.25, 0.25], ["Mn", "4a", 0, 0, 0], ["In", "4b", 0.5, 0.5, 0.5]], "relaxed_in": "r²SCAN", "starting_structure": "a measured one from the Crystallography Open Database"}, "values": {"formation_energy_by_the_RPA_in_eV_per_atom": "-0.22 (from α-Mn and fcc In)", "cohesive_energy_by_the_RPA_in_eV_per_atom": 3.58}, "notes_on_the_results": {"notes": ["Formation energy by the RPA: −0.22 ± 0.06 eV per atom, from ferromagnetic fcc Ni (space group Fm-3m), α-Mn (space group I-43m) and fcc In (space group Fm-3m), whose energies were found beforehand. r²SCAN makes the moments of metallic Ni too large, so the magnetic part of its energy is the RPA's on PBEsol's orbitals, which in VASP changes the metal's energy by only 0.001 eV for each Ni atom. That form of Mn is over our size limit for this set-up of the RPA, so its energy is taken as that of antiferromagnetic γ-Mn (space group I4/mmm), less the 64 meV per atom by which PBE puts that above it. r²SCAN makes the moments of metallic Mn too large, so the magnetic part of its energy is the RPA's on PBEsol's orbitals, which in VASP lowers the metal's energy by 0.03 eV for each Mn atom. Solid Ni and In are as r²SCAN+rVV10 relaxed them, and Mn as PBE did.", "r²SCAN itself gives a formation energy of −0.208 eV per atom, from antiferromagnetic δ-Mn (space group Im-3m, lower in r²SCAN than its usual form) and tetragonal In (space group I4/mmm).", "Cohesive energy by the RPA: 3.58 ± 0.31 eV per atom, from free atoms, without zero-point motion. For comparison, it gives 4.3 ± 0.6 for ferromagnetic fcc Ni, 2.46 for α-Mn and 2.47 for fcc In, in eV per atom.", "r²SCAN itself gives a cohesive energy of 3.94 eV per atom. All of these leave out spin–orbit coupling, which lowers a free atom of In, whose shell is open. That alone would make a measured cohesive energy lower, by up to about 0.10 eV per atom.", "Ni₂MnIn was run with spin, in the magnetic order that it was relaxed in, and r²SCAN's orbitals give it up to 3.8 μB on an atom.", "The energy of Ni₂MnIn is lowered by an estimated 0.01 eV per atom, in step with its pure elements' when their magnetism is taken from PBEsol's orbitals, which give truer moments."], "on_the_method": {"uncertainty_of_the_calculation": {"formation energy": "0.06 eV per atom", "cohesive energy": "0.31 eV per atom"}}}, "run_times": {"this_calculation": ["Choice of k-meshes: 1 s on 4 vCPUs (Intel Xeon).", "VASP, r²SCAN ground state, 2 runs (4 atoms, spin-polarised): 27 s (3×3×3 k-mesh) and 3.9 min (18×18×18 k-mesh) on 16 vCPUs.", "VASP, RPA@r²SCAN total energy with its ground state (4 atoms, 3×3×3 k-mesh, 460 eV cutoff, all bands, 307 eV response cutoff, spin-polarised): 11 min on 32 vCPUs (Intel Xeon).", "VASP, EXX@r²SCAN energy with its ground state, 2 runs (4 atoms, 3×3×3 k-mesh, spin-polarised): 46 to 54 s each on 16 vCPUs (AMD EPYC).", "VASP, RPA@r²SCAN total energy at reduced cutoffs with its ground state, 2 runs (4 atoms, 380 eV cutoff, bands to 220 eV, 150 eV response cutoff, spin-polarised): 2.2 min (3×3×3 k-mesh) and 9.2 min (4×4×4 k-mesh) on 16 vCPUs.", "VASP, RPA@r²SCAN total energy at reduced cutoffs with its ground state (4 atoms, 5×5×5 k-mesh, 380 eV cutoff, bands to 220 eV, 150 eV response cutoff, spin-polarised): 7.2 min on 32 vCPUs (AMD EPYC).", "Together these used 14 vCPU-hours."]}}